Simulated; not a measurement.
{"title": "Sn dissolved in TiB₂", "series": ["Guests in TiB₂, between the sites", "Guests in TiB₂, on the B site", "Guests in TiB₂, on the Ti site", "Sn in conducting borides, oxides and phosphides, between the sites", "Sn in conducting borides, oxides and phosphides, on a metal's site", "Sn in conducting borides, oxides and phosphides, on a non-metal's site"], "method": "Plane-wave PAW DFT in our DFT code, in a neutral periodic cell of the ideal crystal, of fixed size, at 0 K, with no zero-point energy or spin–orbit coupling. The learned potentials PET-MAD-S 1.6 and PET-OMat-S 1.0 proposed starting structures, and give none of the values. r²SCAN relaxed them with quicker settings: a 2×2×2 k-mesh, a smearing of 0.2 eV, coarser grids, larger cores for a host's late metals, and plane waves that fade out around 390 eV. r²SCAN's energies are single points at those structures, on a 6×6×5 mesh (interpolated from a coarser one) with that cutoff at 390 eV and a search for lower electronic and magnetic states, and are extrapolated from a smearing of 0.1 eV to none. PBEsol, RPBE and optB86b-vdW gave single points on the coarse mesh, with spin only where r²SCAN has moments and with those structures stretched to each one's own lattice, and take r²SCAN's correction for the mesh.", "definitions": "A solution energy is that of putting one guest atom in the crystal, and is positive where that costs energy. The guest comes from white (β) Sn. A removed host atom goes to a reservoir at either of two limits. Each is where the host meets that pure element (hexagonal close-packed Ti; α-rhombohedral B) or, if that comes first, where the other element's vacancies cost nothing. Each method has its own limits, which are named as in r²SCAN. These are outer bounds, which ignore antisites, the host's other compounds and any that the guest would form. A relaxation volume is by how much the defect would swell the crystal at a fixed shape (which the bulk modulus also assumes), from the cell's pressure. The strain energy is roughly what that swelling would take off the solution energy, and hasn't been taken off. A route's highest saddle includes the making of any vacancy, and so is its activation energy in equilibrium, along its easiest direction. Routes and sites that aren't listed aren't compared, and may be lower.", "known_errors": "These solution energies haven't been checked against measurements. Interstitials' barriers in compounds haven't been checked against measurements. In compounds, activation energies were on average 51% off the measured ones, and 9 of 10 were too high. That misses our mark for the values. In tests, a final mesh 1.6 times as dense moved 9 solution energies by 0.03 eV on average (0.9% of their size, and 0.06 eV at most). Cells of twice the size moved 15 solution energies by 0.05 eV on average (1.4% of their size, and 0.19 eV at most). VASP in our DFT code's place moved 9 solution energies by 0.01 eV on average (0.3% of their size, and 0.03 eV at most).", "doubts": ["Some of these results are doubtful; see the notes after them."], "host": {"name": "TiB₂", "structure": "AlB₂ type", "space_group": "P6/mmm (191)", "r²SCAN lattice constants, Å": [3.025, 3.025, 3.222], "r²SCAN bulk modulus, GPa": 263, "supercell": "192 sites, at least 12.1 Å from their images", "formation energy, eV per atom": {"r²SCAN": -1.12, "PBEsol": -1.13, "RPBE": -1.04, "optB86b-vdW": -1.1}, "r²SCAN mean Bader charges, e": {"Ti": 1.54, "B": -0.77}, "r²SCAN chemical potentials, in eV from the pure elements'": {"Ti-rich": {"Ti": 0.0, "B": -1.68}, "B-rich": {"Ti": -3.36, "B": 0.0}}}, "sites": {"on the Ti site": {"solution energy, eV": {"against pure Ti": {"r²SCAN": 7.83, "PBEsol": 7.67, "RPBE": 7.5, "optB86b-vdW": 7.7}, "Ti-rich": {"r²SCAN": 7.83, "PBEsol": 7.67, "RPBE": 7.5, "optB86b-vdW": 7.7}, "B-rich": {"r²SCAN": 4.47, "PBEsol": 4.28, "RPBE": 4.39, "optB86b-vdW": 4.41}}, "agreement": "r²SCAN, PBEsol, RPBE and optB86b-vdW put its value against pure Ti from 7.50 to 7.83 eV, a spread of 4% of r²SCAN's value.", "in r²SCAN": {"guest's nearest atoms' distances, Å": {"B": [2.45, 2.45, 2.45, 2.45, 2.45, 2.45, 2.45, 2.45, 2.45, 2.45, 2.45, 2.45], "Ti": [3.02, 3.02, 3.02, 3.02, 3.02, 3.02]}, "guest's Bader charge, e": 1.41, "guest's Bader volume, Å³": 11.9, "guest's moment, μB": 0.0, "relaxation volume, Å³": 6.0, "those distances in the perfect crystal, Å": {"B": [2.38, 2.38, 2.38, 2.38, 2.38, 2.38, 2.38, 2.38, 2.38, 2.38, 2.38, 2.38], "Ti": [3.02, 3.02, 3.02, 3.02, 3.02, 3.02]}, "guest's distance from the site, Å": 0.0, "largest move of a host atom, Å": 0.09, "strain energy of the fixed cell, eV": 0.02, "atoms around the guest (x y z from it, Å)": "B 0.00 -1.77 1.69; B 0.00 -1.77 -1.69; B 1.53 -0.88 -1.69; B -1.53 -0.88 1.69; B -1.53 0.88 -1.69; B -1.53 -0.88 -1.69; B -1.53 0.88 1.69; B 1.53 -0.88 1.69; B 0.00 1.77 1.69; B 1.53 0.88 1.69; B 0.00 1.77 -1.69; B 1.53 0.88 -1.69; Ti -1.51 -2.61 0.00; Ti 1.51 -2.61 0.00; Ti -3.02 0.00 0.00; Ti 1.51 2.61 0.00; Ti 3.02 0.00 0.00; Ti -1.51 2.61 0.00; Ti 0.00 0.00 3.28; Ti 0.00 0.00 -3.28"}}, "on the B site": {"solution energy, eV": {"against pure B": {"r²SCAN": 8.98, "PBEsol": 8.76, "RPBE": 8.73, "optB86b-vdW": 8.74}, "Ti-rich": {"r²SCAN": 7.3, "PBEsol": 7.06, "RPBE": 7.18, "optB86b-vdW": 7.09}, "B-rich": {"r²SCAN": 8.98, "PBEsol": 8.76, "RPBE": 8.73, "optB86b-vdW": 8.74}}, "agreement": "r²SCAN, PBEsol, RPBE and optB86b-vdW put its value against pure B from 8.73 to 8.98 eV, a spread of 3% of r²SCAN's value.", "in r²SCAN": {"guest's nearest atoms' distances, Å": {"B": [2.04, 2.04, 2.04], "Ti": [2.53, 2.53, 2.53, 2.53, 2.53, 2.53]}, "guest's Bader charge, e": -0.46, "guest's Bader volume, Å³": 15.7, "guest's moment, μB": 0.0, "relaxation volume, Å³": 20.2, "those distances in the perfect crystal, Å": {"B": [1.75, 1.75, 1.75]}, "guest's distance from the site, Å": 0.0, "largest move of a host atom, Å": 0.3, "strain energy of the fixed cell, eV": 0.21, "atoms around the guest (x y z from it, Å)": "B 0.00 -2.04 0.00; B -1.77 1.02 0.00; B 1.77 1.02 0.00; Ti -1.62 -0.93 1.70; Ti -1.62 -0.93 -1.71; Ti 1.62 -0.93 1.70; Ti 1.62 -0.93 -1.71; Ti 0.00 1.87 1.70; Ti 0.00 1.87 -1.71; B -1.55 -2.67 0.00; B 1.55 -2.67 0.00; B -3.09 0.00 0.00; B 3.09 0.00 0.00; B 1.54 2.68 0.00; B -1.54 2.68 0.00; B 0.00 0.00 3.23; B 0.00 0.00 -3.23"}}, "added, as an interstitial": {"solution energy, eV": {"r²SCAN": 14.12, "PBEsol": 13.67, "RPBE": 13.61, "optB86b-vdW": 13.64}, "agreement": "r²SCAN, PBEsol, RPBE and optB86b-vdW put it from 13.61 to 14.12 eV, a spread of 4% of r²SCAN's value.", "in r²SCAN": {"form": "The guest is on a site of B, 0.04 Å from its centre. An atom of B (2.8 Å from the guest) lies off the sites, 1.75 Å from an atom of B.", "guest's nearest atoms' distances, Å": {"B": [2.05, 2.06, 2.08], "Ti": [2.52, 2.53, 2.53, 2.54, 2.55, 2.55]}, "guest's Bader charge, e": -0.38, "guest's Bader volume, Å³": 15.6, "guest's moment, μB": 0.0, "relaxation volume, Å³": 28.9, "atoms around the guest (x y z from it, Å)": "B 0.01 2.05 0.00; B 1.80 -1.00 -0.01; B -1.84 -0.97 0.07; Ti 0.03 -1.84 -1.72; Ti -1.62 0.94 1.70; Ti -1.61 0.97 -1.70; Ti 1.62 0.97 -1.70; Ti 1.64 0.96 1.70; Ti 0.42 -1.84 1.72; B -1.48 -1.72 1.60; B -1.53 -2.63 0.02; B -1.54 2.69 0.00; B 3.10 0.04 -0.01; B 1.60 -2.66 -0.05; B 1.56 2.70 0.00; B -3.15 0.05 -0.03; B 0.01 0.03 -3.23; B 0.06 0.04 3.25; B 0.05 -3.48 -0.03", "strain energy of the fixed cell, eV": 0.42}}}, "compared": {"Ti-rich": {"lowest of these sites": {"r²SCAN": "B site", "PBEsol": "B site", "RPBE": "B site", "optB86b-vdW": "B site"}, "each route's highest saddle over the guest on its lowest site, eV": {"as an interstitial": {"r²SCAN": 10.34, "PBEsol": 10.2, "RPBE": 9.69, "optB86b-vdW": 10.02}, "by Ti vacancies": {"r²SCAN": 10.91, "PBEsol": 11.54, "RPBE": 10.16, "optB86b-vdW": 10.97}}, "lowest of these routes": {"r²SCAN": "as an interstitial", "PBEsol": "as an interstitial", "RPBE": "as an interstitial", "optB86b-vdW": "as an interstitial"}}, "B-rich": {"lowest of these sites": {"r²SCAN": "Ti site", "PBEsol": "Ti site", "RPBE": "Ti site", "optB86b-vdW": "Ti site"}, "each route's highest saddle over the guest on its lowest site, eV": {"as an interstitial": {"r²SCAN": 13.17, "PBEsol": 12.99, "RPBE": 12.47, "optB86b-vdW": 12.71}, "by Ti vacancies": {"r²SCAN": 7.02, "PBEsol": 7.55, "RPBE": 6.73, "optB86b-vdW": 7.07}}, "lowest of these routes": {"r²SCAN": "by Ti vacancies", "PBEsol": "by Ti vacancies", "RPBE": "by Ti vacancies", "optB86b-vdW": "by Ti vacancies"}}}, "notes_on_the_results": {"doubts": ["The route as an interstitial has doubts, which its own record lists.", "The route by Ti vacancies has doubts, which its own record lists."]}, "run_times": ["r²SCAN relaxation of the perfect supercell, in our DFT code (192 atoms): 76 s on 16 vCPUs (AMD EPYC).", "r²SCAN single points at the full cutoff, on the fine mesh with a search for lower electronic states, and on the coarse mesh, in our DFT code, 3 runs (192 atoms): 689 to 2,114 s each on 16 vCPUs (Intel Xeon).", "single points in PBEsol, RPBE, optB86b-vdW, in our DFT code, 3 runs (192 atoms): 170 to 210 s each on 8 vCPUs (AMD EPYC, Intel Xeon).", "relaxations of a reference crystal or molecule in each functional, in our DFT code, 8 runs (2 to 36 atoms): 6 to 49 s each on 8 vCPUs (AMD EPYC).", "a search for single sites' forms with the learned potential PET-OMat-S 1.0, which only proposes structures, 2 runs (192 atoms): 83 to 94 s each on 4 vCPUs (Intel Xeon).", "r²SCAN relaxations of one site, in our DFT code, 2 runs (192 atoms): 94 to 100 s each on 8 vCPUs (AMD EPYC).", "a search for forms and paths with the learned potential PET-OMat-S 1.0, which only proposes structures (193 atoms): 3,130 s on 8 vCPUs (AMD EPYC).", "a stretch of the search for the lowest path, which is many r²SCAN relaxations and elastic bands, in our DFT code, 8 runs (193 atoms): 2,806 to 4,493 s each on 16 vCPUs (AMD EPYC, Intel Xeon).", "a stretch of the search for the lowest path, which is many r²SCAN relaxations and elastic bands, in our DFT code, 2 runs (193 atoms): 118 to 1,526 s each on one H100.", "a search for forms and paths with the learned potential PET-MAD-S 1.6, which only proposes structures (193 atoms): 10,520 s on 8 vCPUs (Intel Xeon).", "r²SCAN single points at the full cutoff, on the fine mesh with a search for lower electronic states, and on the coarse mesh, in our DFT code, 5 runs (193 atoms): 30 to 42 s each on one H100.", "single points in PBEsol, RPBE, optB86b-vdW, in our DFT code (193 atoms): 30 s on one H100."]}